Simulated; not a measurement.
{"molecule": "Pt(CO)3(SMe2)", "what": "The cross section and rate for the ionisation of tricarbonyl(dimethyl sulfide)platinum by electrons, with its polarisability, in the gas", "formula": "C5H6O3PtS", "ligands": {"CO": "carbonyl", "SMe2": "dimethyl sulfide"}, "about": "Each species is calculated as one molecule in vacuum, in its lowest form found. Molecules are chosen to fill series, and some have never been made.", "series": ["The ions of M(CO)3(SMe2), in the gas", "The ions of Pt(CO)3L (L neutral), in the gas"], "method": {"structure": "The lowest form found of the neutral, a singlet, from starts that the learned potential OrbMol-v2 proposed. It was relaxed in ωB97X-D3(BJ), in PySCF.", "cross_section": "The binary-encounter-Bethe (BEB) model of Kim and Rudd (Phys. Rev. A 50, 3954), a formula with no fitted constant, on the binding and kinetic energies of Hartree–Fock orbitals from PySCF 2.15.1. Those are in def2-TZVP. The level with the largest share (97%) of the orbital that ωB97X-D3(BJ)'s ion lacks is moved to ωB97M-V's vertical ionisation energy, as is any that lies above that, and the others keep Hartree–Fock's energies, which are often too deep. The rates depend strongly on those levels, so they're rougher than the peak. It's the total over all the ions that a collision gives, but leaves out excitation followed by autoionisation. Orbitals of like energies are listed together. Atoms beyond Ne have that basis uncontracted, and SBKJC core potentials, after Huo and Kim (Chem. Phys. Lett. 319, 576). Ionisation from those cores is left out.", "on_G₀W₀'s_levels": "The same sum, on ωB97X-D3(BJ)'s orbitals in that basis, with their binding energies from PySCF's G₀W₀ (density-fitted, by analytic continuation), and with no level moved. Each estimates a band of the photoelectron spectrum, without spin–orbit coupling, though beyond about 20 eV a real band often breaks up into satellites. Levels that DFT puts deeper than 40 eV only keep DFT's energies, and are marked so. A level's make-up is Löwdin's, in the free atoms' orbitals.", "dipole_and_polarisability": "ωB97M-V without its VV10 term, in PySCF, with all electrons in x2c-TZVPPall and diffuse functions. The polarisability is the electronic part alone, from the dipole in small static fields."}, "checks_against_measurements": ["On 1 measured peak cross section of a transition metal's compound, BEB on Hartree–Fock's levels is off by 0.30 Å² (2.0%), but that is too few to judge. BEB on G₀W₀'s levels is off by 9.7%.", "The rates, and the cross sections away from the peak, aren't checked.", "On 23 measured first photoelectron bands of transition metals' compounds (mostly closed shells), G₀W₀ is off by a mean of 0.25 eV (2.6%) and at most 0.7 eV, which passes the limit of 5% that was set beforehand. Their deeper levels aren't checked.", "On 16 measured polarisabilities (of hydrides, halides, three metallocenes and OsO4), ωB97M-V is off by a mean of 0.31 Å³ (3.6%), which passes the limit of 6% that was set beforehand, as do its trends. It had no case like this one, so this counts as unchecked."], "vertical_ionisation_energy_eV": {"ωB97M-V": 7.99, "PBE0-D3(BJ)": 7.94, "r²SCAN-D4": 7.9, "B2GP-PLYP-D3(BJ)": 8.12}, "Hartree–Fock_orbitals_[binding_eV,kinetic_eV,electrons]": [[8.7, 41.6, 2, "moved to the ionisation energy"], [9.4, 52.5, 4], [11.4, 42.1, 2], [12.0, 60.2, 2], [12.3, 49.8, 2], [13.9, 31.9, 2], [14.3, 29.5, 2], [16.0, 28.1, 2], [16.4, 27.1, 2], [17.1, 45.7, 6], [17.2, 36.0, 4], [17.2, 52.4, 4], [17.3, 48.0, 2], [18.2, 52.5, 4], [19.0, 50.6, 2], [21.7, 68.3, 4], [22.2, 59.9, 2], [22.9, 25.7, 2], [26.6, 34.0, 2], [30.0, 22.0, 2], [40.8, 77.5, 6], [71.1, 63.7, 6], [121.1, 49.0, 2], [308.6, 436.1, 10], [561.8, 794.4, 6]], "BEB_cross_section_Å²": {"8 eV": 0.00258, "10 eV": 0.513, "12 eV": 1.38, "15 eV": 3.13, "20 eV": 6.97, "30 eV": 14.0, "50 eV": 20.4, "70 eV": 22.1, "100 eV": 22.1, "200 eV": 18.2, "500 eV": 11.0, "1000 eV": 6.79}, "its_peak": {"eV": 82, "Å²": 22.3}, "BEB_rate_coefficient_for_Maxwellian_electrons_m³_per_s": {"kT = 2 eV": {"value": 7.3e-16, "with_the_methods'_highest_and_lowest_ionisation_energies": [7e-16, 7.6e-16]}, "kT = 3 eV": {"value": 4.8e-15, "with_the_methods'_highest_and_lowest_ionisation_energies": [4.7e-15, 4.9e-15]}, "kT = 5 eV": {"value": 2.8e-14, "with_the_methods'_highest_and_lowest_ionisation_energies": [2.8e-14, 2.8e-14]}, "kT = 10 eV": {"value": 1.4e-13, "with_the_methods'_highest_and_lowest_ionisation_energies": [1.4e-13, 1.4e-13]}}, "on_G₀W₀'s_levels": {"G₀W₀_levels_[binding_eV,kinetic_eV,electrons,make-up]": [[7.9, 42.7, 2, "39% S 3p, 32% Pt 5d"], [8.4, 53.4, 4, "48% Pt 5d"], [10.2, 46.4, 2, "47% Pt 5d, 28% S 3p"], [10.3, 60.9, 2, "82% Pt 5d"], [10.8, 46.9, 2, "56% Pt 5d, 23% S 3p"], [12.7, 32.0, 2, "36% S 3p, 22% C 2p"], [13.5, 30.1, 2, "54% C 2p, 22% H 1s"], [15.0, 29.3, 2, "58% C 2p, 35% H 1s"], [15.3, 29.4, 2, "51% C 2p, 22% H 1s"], [15.5, 51.4, 12, "58% O 2p, 32% C 2p"], [15.7, 54.6, 4, "34% O 2p, 26% Pt 5d"], [15.9, 28.1, 2, "53% C 2p, 24% H 1s"], [16.0, 31.1, 2, "47% C 2p, 20% H 1s"], [16.5, 55.0, 2, "45% O 2p, 20% C 2p"], [18.7, 67.0, 4, "44% O 2p, 25% C 2s"], [19.0, 55.0, 2, "30% C 2s, 25% O 2p"], [20.4, 26.5, 2, "29% S 3s, 24% H 1s"], [23.5, 34.9, 2, "53% C 2s, 35% H 1s"], [25.8, 21.6, 2, "38% S 3s, 32% C 2s"], [34.5, 78.7, 6, "57% O 2s"], [63.8, 64.4, 6, "98% Pt 5p", "DFT's"], [109.6, 50.2, 2, "96% Pt 5s", "DFT's"], [282.2, 435.5, 10, "99% C 1s", "DFT's"], [525.0, 793.7, 6, "100% O 1s", "DFT's"]], "BEB_cross_section_Å²": {"8 eV": 0.0121, "10 eV": 0.843, "12 eV": 2.19, "15 eV": 4.4, "20 eV": 9.68, "30 eV": 17.8, "50 eV": 24.6, "70 eV": 26.3, "100 eV": 25.9, "200 eV": 21.0, "500 eV": 12.6, "1000 eV": 7.7}, "its_peak": {"eV": 78, "Å²": 26.4}, "BEB_rate_coefficient_for_Maxwellian_electrons_m³_per_s": {"kT = 2 eV": 1.1e-15, "kT = 3 eV": 7e-15, "kT = 5 eV": 3.9e-14, "kT = 10 eV": 1.9e-13}, "agreement": "Its first level, at 7.93 eV, is 1% below ωB97M-V's vertical ionisation energy without its spin–orbit shift. Its peak is 18% above that on Hartree–Fock's levels, and its rate at kT = 3 eV is 46% above theirs."}, "in_ωB97M-V": {"dipole_moment_D": 4.29, "mean_polarisability_Å³": 19.6}, "atoms_in_ωB97X-D3(BJ)_Å": "Pt 0.000 0.000 0.000; C 0.102 -1.096 -1.601; O 0.138 -1.723 -2.555; C 0.323 1.895 -0.279; O 0.493 3.009 -0.466; C -1.523 -0.409 1.155; O -2.446 -0.631 1.788; C 2.932 -1.816 0.287; S 1.977 -0.745 1.366; C 3.080 0.669 1.433; H 3.116 -1.324 -0.678; H 2.334 -2.722 0.121; H 3.883 -2.090 0.766; H 4.030 0.390 1.910; H 3.260 1.065 0.423; H 2.581 1.439 2.037", "run_times": ["ωB97X-D3(BJ) relaxations of a neutral species, with its vibrations, and its single points in four functionals and with spin–orbit coupling, and its ions at that structure, its Hartree–Fock orbitals and its dipole in small fields, in PySCF (16 atoms): 891 s on 16 vCPUs (AMD EPYC).", "ωB97X-D3(BJ) single points of a neutral and its cation, with the neutral's Hartree–Fock orbitals and G0W0 levels, in PySCF (16 atoms): 225 s on 16 vCPUs (Intel Xeon)."]}